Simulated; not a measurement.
{"formula": "CuInSiS4", "space_group": "I-4", "property": "point defect", "of": {"defect": "In vacancy"}, "method": {"name": "r²SCAN supercell at one k-point, searched from several starting structures in PBEsol, corrected for its size, and set against HSE06's band edges", "program": "VASP 6.6.1, with our DFT code for the band edges and the permittivity, and pydefect 0.10.1 for the correction", "known_error": "This sort of defect wasn't checked systematically, but donors' levels deeper than 0.1 eV were 0.4 eV from measured ones on average, and anion vacancies' 0.6 eV, and localised holes were up to 0.8 eV too deep; formation energies were 0.5 eV off for Schottky and Frenkel pairs, nearly all in halides, and a like calculation of neutral oxygen vacancies was 0.8 eV off."}, "notes": ["Charges from +3 to −3 were calculated, in a supercell of 56 atoms whose images lie 11.2 Å apart. There, at one mean-value k-point, away from Γ, VASP relaxed 44 defect structures with PBEsol, and then, with r²SCAN, the best at each charge that the defect held. A relaxation stops, often at its first step in the second functional, once it is predicted to gain under 4 meV more in the first or 8 meV in the second, and that gain is counted. One that runs out of steps may have up to 50 meV left. The size correction (after Kumagai and Oba) uses a static permittivity of 8.7 to 9.6 by axis.", "At a charge of −1 or above, the vacancy's holes can bond the anions around it in many ways. So further starting structures brought those anions together, or moved one towards the empty site. The most promising new structures, if any, were also relaxed in r²SCAN, and count where it finds them clearly lower. A still lower one isn't ruled out.", "The remaining notes are on the crystal's structure and ground state.", "r²SCAN puts Cu's and Ag's filled d levels too high, so such a compound's gap is typically 0.6 to 1.1 eV too narrow, and can close."], "caution": "Some of these results are doubtful; see the notes after them.", "values": {"host_band_gap_eV": 2.72, "stable_charges": [1, -1, -2, -3], "further_charges_may_be_stable": true, "transition_levels": [{"charges": "+1/-1", "above_valence_band_eV": 0.88, "below_conduction_band_eV": 1.84}, {"charges": "-1/-2", "above_valence_band_eV": null, "below_conduction_band_eV": null}, {"charges": "-2/-3", "above_valence_band_eV": 1.55, "below_conduction_band_eV": 1.17, "kind": "hole localised at the defect"}], "formation_energy_with_fermi_level_at_valence_band_top_eV": {"+1": 2.19, "-1": 3.94, "-2": 5.03, "-3": 6.58}, "formation_energy_with_fermi_level_in_mid_gap_eV": 2.31, "growth_for_these_energies": {"favours_the_defect": "most", "chemical_potentials_from_elements_at_0_K_eV": {"In": -1.94}, "in_equilibrium_with": ["elemental S", "solid SiS₂ from the Materials Project", "solid Cu₃SiS₄ from Alexandria"]}, "opposite_growth": {"chemical_potentials_from_elements_at_0_K_eV": {"In": -0.29}, "in_equilibrium_with": ["solid SiS₂ from the Materials Project", "solid Cu₄Si from our own calculations", "solid InS from the Materials Project"], "adds_to_formation_energy_eV": 1.65}, "unpaired_electrons": {"+1": 0, "-1": 0, "-2": 1, "-3": 0}, "capture_of_a_carrier": {"charge_before": -2, "captures": "electron", "zero_phonon_line_eV": 1.17, "relaxation_energy_eV": 0.21, "mean_phonon_energy_meV": 52, "huang_rhys_factor": 4.1, "classical_barrier_to_nonradiative_capture_eV": 1.08, "emission_peak_if_radiative_eV": 0.96, "emission_width_at_300_K_eV": 0.28}}, "structure": {"cell": {"a": 5.597, "c": 9.74}, "sites": [["Cu", "2a", 0, 0, 0], ["In", "2b", 0, 0, 0.5], ["Si", "2c", 0, 0.5, 0.25], ["S", "8g", 0.2167, 0.2547, 0.1375]], "relaxed_in": "r²SCAN", "starting_structure": "a calculated one, made by putting other elements into a structure from the Materials Project or the Crystallography Open Database and relaxing it with the learned potential PET-OMat"}, "ground_state": {"method": "r²SCAN", "program": "our DFT code", "energy_above_hull_meV_per_atom": 0, "magnetic_order": "none"}, "notes_on_the_results": {"notes": ["Aligned by the mean electrostatic potential, HSE06's valence-band top lies 0.70 eV below r²SCAN's, and its conduction-band bottom 0.15 eV above r²SCAN's, whose gap is 1.86 eV with the supercell's settings. Unless it is said below, a deep level stays put while those edges move, so its depth changes by that edge's shift.", "The level (+1/−1) takes more than one electron at once (negative U), and there the charge 0 lies 0.66 eV higher by a hydrogen-like estimate. The level (−1/−2) isn't settled, since if the localised hole comes out too deep, it comes out too near the valence band. The crossing (−1/−3) doesn't depend on that, and lies 1.32 eV above the valence-band top. At the level (−2/−3) the hole is localised on and around one Cu (one with 4 S neighbours). Its energy is taken from the orbital that it empties, in the distorted cell with that orbital filled, since r²SCAN would spread it out, and moves with the valence-band top from r²SCAN to HSE06.", "At a charge of −3, its 4 nearest S (at first 2.49 Å away) move about 0.1 Å inwards. At a charge of −1, one S atom nearby moves 1.1 Å towards the site, and then has 1 S at 2.08 Å and 1 Si at 2.20 Å, while one other S atom moves 1.1 Å towards the site. At a charge of +1, one S atom nearby moves 3.0 Å, into the empty site, and then has 2 S at 2.05 to 2.17 Å. At a charge of −2 the defect has the localised hole. 41% of its orbital is on one Cu, with 27% on one S nearby. The Cu's 4 bonds to S, of 2.25 to 2.33 Å, change by between −0.07 and +0.05 Å. Farther out, one S at 4.46 Å moves most, by 0.09 Å inwards.", "At a charge of −2 the defect can capture an electron from the conduction-band bottom, which frees 1.17 eV. The atoms then move, by 1.7 amu^½ Å in mass-weighted distance, and give 0.21 eV to phonons, so the emission peaks at 0.96 eV. Of that relaxation, 0.10 eV is the correction for the cell's size, mostly for the ions' polarisation beyond it. The motion and its forces are only those within the cell. By the forces that set off that motion, the phonons' mean energy is 52 meV, and so the Huang–Rhys factor is 4.1. That makes the band 0.25 eV wide at half its height in the cold, and 0.28 eV at 300 K. The two states' parabolas cross 1.1 eV up, which is the classical barrier to capture without light. Any error in HSE06's gap passes into these energies. Stiff modes rule the phonons' mean energy, so the Huang–Rhys factor is a lower bound. In our tests in GaN, this method's emission peaks were 0.15 to 0.9 eV too low.", "These further numbers aren't settled. A state at a charge of +2 isn't counted, since this method can't put a further, loosely held hole on the same footing as the trapped first one. If it is counted, then by r²SCAN's own states, at +3, +2, +1, 0, −1, −2 and −3, without the trapped one, (+2/+1) lies 0.41 eV above the valence-band top.", "With the Fermi level at the conduction-band bottom, Cu on In's site and a distant vacancy of Cu together cost 1.6 eV less, so there this vacancy may turn into such a pair. With the Fermi level at the valence-band top, Si on In's site and a distant vacancy of Si together cost 1.2 eV less, so there this vacancy may turn into such a pair.", "These numbers aren't settled, and are only for information. Counted from the valence-band top, the runs put the level (−1/−2) at 1.08 eV.", "With the Fermi level less than 0.53 eV below the conduction-band bottom its energy is below zero, so it would form until it had pushed the Fermi level back.", "The size correction reaches 2.7 eV, so the energy at a charge of −3 is less sure. The charge −2 is stable by only 0.23 eV, which is within this method's error, so it may not be stable at all. Only the nearest neighbours are listed, so longer bonds may be left out. HSE06 often makes so wide a gap too narrow, by a few tenths of an eV or, in the widest, by over 2 eV, so levels may lie further from one edge or both than is given, and one just inside the true gap may be missed. The edges' error also passes into the formation energies of charged states, and of those with a shallow or localised carrier."]}, "run_times": {"this_property": ["Our DFT code, r²SCAN single point (7 atoms, 4×4×4 k-mesh): 5 s on 4 vCPUs (Intel Xeon 6975P-C).", "Our DFT code, HSE06 single point with band energies (7 atoms, 4×4×4 k-mesh, bands at 1 k-point): 21 s on 16 vCPUs (AMD EPYC).", "Our DFT code, r²SCAN single point with band energies (7 atoms, 128 k-points, bands at 4 k-points): 6 s on 4 vCPUs (Intel Xeon 6975P-C).", "Our DFT code, r²SCAN DFPT Γ-point phonons, permittivity and Born charges with their ground state (7 atoms, 5×5×5 k-mesh, further k-points of its own for the field's response): 25 s on 16 vCPUs (AMD EPYC).", "pydefect, finite-size charge corrections, 56 runs: 2 to 3 s each on 4 vCPUs, summing to 1.9 min.", "Its runs, timed or not, include those on the perfect crystal, and any on an element, but not those behind its hull of competing phases."]}}